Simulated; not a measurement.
{"formula": "TlNO2", "space_group": "P3_121", "property": "second-order optical susceptibility", "method": {"name": "r²SCAN perturbation theory to third order, for the electrons at low frequency with the ions held", "program": "The DFT code, with our own scripts for the figures over directions", "known_error": "In our tests on 17 crystals with gaps over 1.5 eV in r²SCAN, a main entry was typically 15% from the one measured with infrared light and at worst 3 times it, in NaNO₂, and small entries were far rougher."}, "notes": ["The response has local fields but no excitons, and keeps r²SCAN's own gap, which is about 1.9 eV on its k-mesh, though a mesh can miss the band edges.", "d is half of χ⁽²⁾, in Voigt's notation with x along a and z along c. Symmetry, and Kleinman's at low frequency, gives the entries that aren't listed, and all change sign in the inverted crystal.", "A powder's d is Kurtz and Perry's root mean square over orientations, which ignores phase matching. The largest d is a size, without its sign.", "Miller's ratio is the powder's d over the cube of the mean linear susceptibility.", "The tests that give the known error had no compound of Tl.", "The values leave out spin–orbit coupling.", "The remaining notes are on the crystal's structure and ground state.", "The gap in r²SCAN is typically 20 to 30% too narrow, by our tests."], "structure": {"cell": {"a": 5.564, "c": 7.343}, "sites": [["Tl", "3a", 0.2953, 0, "1/3"], ["N", "3b", 0.3103, 0, "5/6"], ["O", "6c", 0.123, 0.4933, 0.0475]], "relaxed_in": "r²SCAN", "starting_structure": "a calculated one from the Materials Project"}, "values": {"powder_d_pm_per_V": 0.86, "largest_d_with_pump_and_harmonic_polarised_alike_pm_per_V": 1.25, "light_polarised_for_that_d": "along a", "d_pm_per_V": {"d11": 1.25}, "refractive_indices_for_light_polarised": {"across c": 2.016, "along c": 2.047}, "miller_ratio_pm_per_V": 0.029}, "ground_state": {"method": "r²SCAN", "program": "dft", "energy_above_hull_meV_per_atom": 143, "magnetic_order": "none"}, "run_times": {"this_property": ["r²SCAN DFPT Raman tensors and χ⁽²⁾ with their ground state (12 atoms, 48 k-points, further k-points of its own for the field's response): 37 s on 16 vCPUs (AMD EPYC)."]}}